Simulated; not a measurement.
{"formula": "CsCuTcBr6", "space_group": "P312", "property": "electric field gradients and quadrupole couplings", "method": {"name": "r²SCAN+rVV10", "program": "dft", "known_error": "In our tests on 74 crystals, none a known magnet or with a U, 83 quadrupole couplings lay typically 10% from the measured ones, but small ones can be far off, and in four salts with nearly degenerate d orbitals Fe's Mössbauer splittings were mostly 1.6 to 3 times too large."}, "notes": ["The gradients are for atoms at rest. Vzz is the tensor's principal value of largest size. A coupling is the size of eQVzz/h, for the isotope's tabulated quadrupole moment Q (Stone, IAEA, INDC(NDS)-0833, 2021).", "The gradients are those of the magnetic state, whose order, uneven filling of the orbitals or slight distortion can give a site a gradient or an asymmetry that the structure's symmetry forbids. Where it makes a site's atoms differ, the largest is given. An NQR line leaves out the hyperfine field of that order, which would split it.", "The remaining notes are on the crystal's structure and ground state.", "r²SCAN binds monovalent Cu in halides too weakly against divalent Cu and the metal, by 0.3 to 0.5 eV for each Cu atom in our tests against measurement. So it makes the real CuCl, CuBr and CuI unstable, and halides with less Cu too stable.", "Without a U, the gap in r²SCAN+rVV10 of a compound with moments on an open d shell can be several times too narrow.", "r²SCAN+rVV10 can choose the wrong magnetic order, or give one to a crystal that really has none."], "caution": "Some of these results are doubtful; see the notes after them.", "values": {"sites": {"Cs": {"Vzz_1e21_V_per_m2": -7.45, "asymmetry": 0.01, "isotope": "133Cs", "quadrupole_coupling_size_MHz": 0.618, "highest_NQR_line_MHz": 0.132}, "Cu": {"Vzz_1e21_V_per_m2": 0.9, "asymmetry": 0.01, "Vzz_axis": "at 42° to its shortest bond (to Br)", "isotope": "63Cu", "quadrupole_coupling_size_MHz": 4.8, "highest_NQR_line_MHz": 2.4}, "Tc": {"Vzz_1e21_V_per_m2": 0.183, "asymmetry": 0.84, "isotope": "99Tc", "quadrupole_coupling_size_MHz": 0.57, "highest_NQR_line_MHz": 0.089}, "Br": {"Vzz_1e21_V_per_m2": 28.3, "asymmetry": 0.54, "isotope": "79Br", "quadrupole_coupling_size_MHz": 211, "highest_NQR_line_MHz": 111}}}, "structure": {"cell": {"a": 6.638, "c": 8.143}, "sites": [["Cs", "1a", 0, 0, 0], ["Cu", "1d", "1/3", "2/3", 0.5], ["Tc", "1f", "2/3", "1/3", 0.5], ["Br", "6l", 0.3665, 0.0118, 0.677]], "relaxed_in": "r²SCAN+rVV10", "starting_structure": "a calculated one from the Alexandria database"}, "ground_state": {"method": "r²SCAN+rVV10", "program": "dft", "energy_above_hull_meV_per_atom": 92, "magnetic_order": "antiferromagnetic"}, "notes_on_the_results": {"notes": ["By Löwdin's projections, Cu's d orbitals hold 9.81 electrons, and dxy + dx²−y² − (dxz + dyz)/2 − dz² is +0.01, with z along the axis of Vzz. These counts move charge from anions to cations, so they compare only between sites with like neighbours, and to about 0.03 electron. A positive imbalance makes Vzz more positive, but uneven p orbitals, which aren't counted, often outweigh it.", "Where the asymmetry is near 1, Vzz's sign and axis say little."]}, "run_times": {"this_property": ["r²SCAN+rVV10 single point with electric field gradients (18 atoms, 96 k-points, spin-polarised): 2.1 min on 16 vCPUs (Intel Xeon).", "r²SCAN+rVV10 single point (18 atoms, 96 k-points, spin-polarised): 1.9 min on 16 vCPUs (Intel Xeon).", "Together these used 64 vCPU-minutes."]}}